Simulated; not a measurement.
{"film": "amorphous In–Ga–Zn oxide (In:Ga:Zn = 1:4:1)", "defect": "an oxygen vacancy", "method": "Plane-wave PAW DFT in VASP 6.6.1, with the potentials In_d, Ga_d_GW, Zn, O and H, at 450 eV, in a periodic amorphous cell of about 72 metal atoms, made self-consistent at the one k-point (¼, ¼, ¼). Each run begins with a rough one in PBEsol, which in a charged cell gives a BRMIX warning, as it starts from neutral atoms. Every run is a single point at a structure that r²SCAN relaxed in our DFT code, in a cell that a learned potential had quenched. A defect's structure is a minimum from a search about one site. It needn't be the lowest there, nor its charge the stable one. The cell has one defect for about 100 O, and a uniform background cancels any charge. Its O are matched to the perfect film's by the least movement, which also names any vacant site, and a distance from the defect is from the nearest of that site and its H. r²SCAN and LAK are meta-GGAs, and HSE06 is a screened hybrid. A shift is a core electron's binding energy, as XPS sees it, less its element's mean in the perfect cell. An initial-state shift has no hole, and is that of the depth of r²SCAN's 1s level, for the metals too. A shift with the hole comes from the cost in total energy of taking an electron from one atom's O 1s, In 3d, Ga 2p or Zn 2p shell and out of the cell, while the valence electrons relax, without spin, and the atoms and the other core electrons are held. That cost less the 1s level's depth is set against its mean over eight O, or two atoms of that metal, drawn at random from the perfect cell, and the difference is added to the initial-state shift. A defect's cell is aligned with the perfect one on the levels of the half of the atoms that lie furthest from the defect. The atoms described are any hydroxyl's O, the nearest metal to any H on metal and, where electrons are trapped, the nearby metal or pair of metals whose spheres gain most s electrons in r²SCAN. Beside an H, those must also match the metals that hold the electrons in our DFT code. If that leaves no O or no metal, the most changed one is added, which is that within 4 Å whose 1s level the defect moves most, up or down. In, Ga and Zn count as bonded to O within 2.65, 2.35 and 2.5 Å, and to H within 2.45, 2.2 and 2.25, and H to O within 1.3.", "film's_making": "The film is modelled by 8 cubic, periodic and stoichiometric cells of 174 atoms, with no surface and no hydrogen of their own. A learned potential cooled each from a melt, at 10 K/ps from 1,900 to 700 K, at no pressure. r²SCAN relaxed the cells to zero pressure, though a cube keeps a shear stress of about 1 GPa, and aged them: it put a vacancy (neutral, and +2) or a proton at each O, or a hydride beside each metal atom, relaxed, undid that and relaxed again, and kept any form that was over 0.04 eV lower with no O–O or metal–metal bond. A wider search can still find lower ones. A sputtered or ALD film isn't made so, and its structure may differ.", "known_errors": "An initial-state shift can have the wrong sign beside a defect: in our first 450 or so defects, r²SCAN's hole added 0.4 to 1.0 eV at a hydroxyl, and took 0.3 to 1.0 eV from a metal with trapped electrons, 0.2 ± 0.1 from a hydride's metal and 0.1 ± 0.2 from an O beside a vacancy. Beside a charged defect that was alone, with no free carriers, the shifts would be roughly 0.2 eV higher for each positive charge and lower for each negative one, which can be 100% of them, and that isn't added. The few drawn atoms leave the zero of the shifts with a hole unsure by about 0.04 eV, or 8% of a shift of 0.5 eV. In five defects' cells, a cutoff of 600 eV or four k-points moved r²SCAN's shifts by at most 0.01 eV, or 2% of their mean size. Between gases, such shifts were within about 5% of those of PySCF with all electrons, though each metal had only two or three gases. No larger cell was tried, and no second code has repeated a film.", "lab_check": "Against hydroxyls' measured O 1s shifts in eight crystalline hydroxides and oxyhydroxides, r²SCAN's were 14% (0.16 eV) off on average, mostly too small, which passes our bar of 25%. LAK's and HSE06's were 12% off. In amorphous InGaZnO₄, ZnGa₂O₄ and ZnAl₂O₄, seven separations of O 1s from a metal's line, less the same in that metal's own oxide, were 92% (0.23 eV) off in r²SCAN, which misses that bar, though the sources themselves scatter by 0.1 to 0.3 eV. The shifts of metal–metal bonds in GaSe and InSe had the right sign and were 33% too small, but are too few for a test. No shift at a vacancy or a hydride was checked.", "series": "XPS shifts: oxygen vacancies in amorphous In–Ga–Zn oxide (In:Ga:Zn = 1:4:1)", "cell": {"name": "cell 2, site 164", "atoms_with_no_defect": "In12 Ga48 Zn12 O102", "side_Å": 12.82, "film's_density_g/cm³": 5.53}, "charge": "0", "metals_about_the_vacant_site_in_the_perfect_film": "Ga3", "atoms_within_4_Å_of_the_defect_or_described_below,_by_their_numbers_in_this_cell,_xyz_in_Å": "the vacant site: 0.00 0.00 0.00; Ga 52: -1.44 0.04 0.72; Ga 13: -0.23 -1.39 -0.97; O 79: -0.54 1.13 1.93; Ga 26: 1.24 1.32 1.57; O 169: 2.62 0.17 0.92; O 137: 0.62 -2.74 0.37; Ga 33: 1.90 -1.63 1.34; O 103: -2.83 1.05 -0.06; O 88: -2.49 -1.50 1.08; O 154: 1.06 -0.88 2.86; O 80: 1.65 2.69 0.46; O 144: -1.85 -2.04 -1.63; Ga 57: -2.02 2.10 -1.31; O 167: -1.10 1.39 -2.69; O 84: 0.94 -2.22 -2.20; Zn 71: 0.80 1.21 -3.01; O 106: -1.08 3.24 -0.23; O 155: 2.43 0.12 -2.46; Ga 34: 3.46 -0.05 -0.86; O 105: 3.02 -1.99 -0.24; Zn 60: 0.65 3.79 -0.79; Ga 56: -3.35 -2.05 -0.51", "atoms": [{"line": "O 1s of atom 79", "is": "the most changed O within 4 Å", "neighbours_(and_how_many_O_each_metal_has)": "Ga at 1.83 Å (4 O), Ga at 1.86 Å (3 O), In at 2.21 Å (6 O)", "from_the_defect_Å": 2.3, "in_the_perfect_film": "Ga at 1.83 Å (4 O), Ga at 1.88 Å (5 O), In at 2.14 Å (5 O)", "moved_from_there_Å": 0.29, "initial-state_shift_in_r²SCAN_eV": 0.16, "of_which_the_change_from_the_perfect_film_eV": 0.35, "shift_with_the_hole_eV": {"r²SCAN": 0.0, "LAK": -0.01, "HSE06": 0.0}}, {"line": "Ga 2p of atom 13", "is": "a metal with a share of the trapped electrons", "neighbours": "O at 1.87, 1.89 and 2.08 Å; nearest metal Ga at 2.52 Å", "from_the_defect_Å": 1.71, "in_the_perfect_film": "O at 1.82, 1.83, 1.84 and 1.94 Å; nearest metal Ga at 2.96 Å", "moved_from_there_Å": 0.22, "s_electrons_gained_in_r²SCAN": 0.12, "initial-state_shift_in_r²SCAN_eV": 0.28, "of_which_the_change_from_the_perfect_film_eV": 0.04, "shift_with_the_hole_eV": {"r²SCAN": -0.18, "LAK": -0.19, "HSE06": -0.19}}, {"line": "Ga 2p of atom 52", "is": "a metal with a share of the trapped electrons", "neighbours": "O at 1.86, 1.88 and 1.90 Å; nearest metal Ga at 2.52 Å", "from_the_defect_Å": 1.61, "in_the_perfect_film": "O at 1.83, 1.85, 1.87 and 1.92 Å; nearest metal Ga at 2.89 Å", "moved_from_there_Å": 0.39, "s_electrons_gained_in_r²SCAN": 0.06, "initial-state_shift_in_r²SCAN_eV": 0.31, "of_which_the_change_from_the_perfect_film_eV": 0.15, "shift_with_the_hole_eV": {"r²SCAN": -0.13, "LAK": -0.17, "HSE06": -0.15}}], "other_atoms_within_4_Å": {"columns": "the atom (and its neighbours), its distance from the defect in Å, its initial-state shift in r²SCAN, and the change in that from the perfect film, in eV", "rows": ["Ga 26 (4 O, was 5 O) 2.40 0.17 0.13", "O 169 (Ga4) 2.78 0.58 0.17", "O 137 (InGa3) 2.84 0.49 -0.02", "Ga 33 (5 O) 2.84 0.13 -0.03", "O 103 (Ga2Zn) 3.02 -0.01 0.01", "O 88 (InGa2) 3.10 0.14 -0.16", "O 154 (InGa2) 3.18 -0.47 -0.11", "O 80 (Ga2Zn) 3.18 -0.32 0.14", "O 144 (Ga2Zn) 3.19 -0.13 -0.29", "Ga 57 (4 O) 3.20 -0.24 0.03", "O 167 (InGaZn) 3.22 -0.27 0.04", "O 84 (Ga3) 3.27 0.07 -0.08", "Zn 71 (4 O) 3.34 0.24 0.02", "O 106 (Ga2Zn) 3.42 -0.30 0.07", "O 155 (Ga2Zn) 3.46 0.08 -0.03", "Ga 34 (5 O) 3.57 0.10 0.02", "O 105 (Ga4) 3.62 -0.31 0.03", "Zn 60 (5 O) 3.93 -0.37 0.02", "Ga 56 (4 O) 3.96 0.06 -0.15"]}, "initial-state_shifts_in_r²SCAN_of_the_cell's_101_O": {"mean_change_from_the_perfect_film_of_the_13_within_4_Å_eV": 0.01, "greatest_eV": {"here": 1.28, "at_the_same_sites_in_the_perfect_film": 1.29}, "number_over_+0.8_eV": {"here": 1, "at_the_same_sites_in_the_perfect_film": 1}}, "mean_seconds_for_one_hole_on_16_vCPUs,_with_the_last_two_starting_from_r²SCAN's_orbitals": {"the start in PBEsol": 256, "r²SCAN": 417, "LAK": 396, "HSE06": 2792}, "run_times": ["r²SCAN ground state, with core levels and field gradients, in VASP, 2 runs (173 to 174 atoms): 616 to 726 s each on 16 vCPUs (AMD EPYC).", "single points with a core hole in r²SCAN, then LAK, then HSE06, in VASP, 3 runs (173 atoms): 3,483 to 4,566 s each on 16 vCPUs (AMD EPYC, Intel Xeon).", "LAK ground state, with core levels and field gradients, in VASP (173 atoms): 1,064 s on 16 vCPUs (AMD EPYC).", "HSE06 ground state, with core levels and field gradients, in VASP (173 atoms): 3,448 s on 16 vCPUs (AMD EPYC)."]}